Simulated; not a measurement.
{"material": "Sb(0001) on TiO₂(101) (rutile structure)", "family": "metal films on oxides and halides", "design": {"metal": "Sb(0001)", "substrate": "TiO2(101)"}, "interface": "Sb(0001) on TiO₂(101) (rutile structure)", "metal_structure": "α-arsenic", "model": "A clean film on a clean face, at 0 K. It is strained to a common cell with at least six of its atoms to a layer, and never to a smaller one or a multiple of that, even where the two lattices match, so it usually meets the face at many different sites. The work of adhesion is the work to part them, or twice the metal's surface energy if that is less. The contact angle follows from it by the Young–Dupré equation.", "method": "r²SCAN+rVV10 with PAW at 450 eV, in the DFT code. The learned potential PET-MAD searched for the face's reconstruction and the film's placing, and DFT relaxed the lowest that it found, with the ceramic's lower half held and the film's outer layers rigid. There is no dipole correction. Each material's crystal and surface energy, and an insulator's band edges, were calculated once beforehand, and aren't among this design's timed runs.", "check_against_measurements": {"summary": "The work of adhesion was compared with published wetting, mostly read at second hand (Harding 1970, Ogino 1973, Li 1992, Gladkikh 2015, and others). Nearly all is of liquid drops, whose works were divided by 0.78, the median ratio of the liquids' measured tensions to the calculated surface energies. On 46 pairs, changes were 0.73 J/m² off, against 0.84 for predicting none, but changes of substrate alone were no better than predicting none, and Fe, Co and Ni on silica came out about 1 J/m² too low. So the least change is supported only for a change of metal. A single contact angle, fitted to all pairs, does better, at 0.60. Pairs that reacted in the laboratory were left out, though some are allowed here, such as Ti on MgO. The angle was not scored, and the height and the barrier are unchecked. Three pairs that were found later, on Y₂O₃ and BaTiO₃, were missed by 0.4 to 0.6 J/m², and leave those figures nearly as they are. Only 16 of the listed crystals were compared, so the rest are unchecked, as are films of Sb, Bi and compounds.", "properties": {"work of adhesion": {"bar": "missed, with an error in a change of 0.73 J/m² where at most 0.45 was allowed, and 73% of signs right where 80% were needed", "least_change_taken_as_resolved": "0.8 J/m²"}}, "failed": {"a work of adhesion's change between two substrates": "an error in a change of 0.68 J/m², against a bar of 0.45 and 0.60 for predicting no change"}}, "warnings": ["A barrier below about 1 eV may be no barrier at all, since r²SCAN's Fermi level stops near its own conduction edge, which lies up to 0.8 eV below HSE06's.", "There is no Hubbard U, and no spin unless the metal is a magnet, so electrons that pass to the oxide's cations are poorly described."], "work_of_adhesion_J_per_m2": 0.3, "work_to_part_J_per_m2": 0.3, "work_to_part_before_sides_relax_J_per_m2": 0.32, "work_to_part_by_PET_MAD_J_per_m2": 0.15, "given_back_as_sides_relax_J_per_m2": {"film": 0.01, "ceramic": 0.01}, "contact_angle_degrees": 90, "metal_surface_energy_J_per_m2": 0.3, "ceramic_surface_energy_mean_of_both_faces_J_per_m2": 1.44, "first_layer_above_highest_ceramic_atom_angstrom": 2.79, "first_layer_to_nearest_ceramic_atom": {"Sb–O": {"least_angstrom": 3.09, "mean_angstrom": 3.18, "film_atoms": 6, "film_atoms_near_the_least": 6, "near_means_within_angstrom": 0.35}, "Sb–Ti": {"least_angstrom": 3.58, "mean_angstrom": 3.9, "film_atoms": 6, "film_atoms_near_the_least": 3, "near_means_within_angstrom": 0.35}}, "in_the_top_angstrom_of_a_cell_of_the_bare_face": "2 O and 2 Ti", "area_angstrom2": 99.9, "film_principal_strains": [0.0591, -0.0303], "angle_as_laid_between_film_shortest_in_plane_bond_and_face_shortest_repeat_degrees": 0.0, "k_mesh": [6, 1, 1], "electron_barrier_with_HSE06_edges_eV": 0.5, "ceramic_HSE06_gap_on_its_mesh_eV": 3.39, "barrier_range_over_the_middle_atoms_eV": 0.45, "barrier_definition": "The bulk's HSE06 conduction edge, lined up on the electrostatic potential at the slab's middle atoms, less the slab's r²SCAN+rVV10 Fermi level. The range is the span of those atoms' line-ups. That span is between single sites of a thin, relaxed slab, and isn't the mean's error. In 173 test designs the innermost atoms alone moved the mean by at most about 0.25 eV.", "bulk_HSE06_and_r2SCAN_edges_seconds_on_16_CPUs": 7, "crystals": ["Sb is indexed in R-3m, with a = 4.328 Å, c = 11.344 Å, as DFT relaxed it. It started from the Crystallography Open Database's entry 9009655, which PET-MAD relaxed first."], "structure_relaxed_by_PET_MAD": {"cell_angstrom": [[0.0, 4.583, 0.0], [-21.807, 0.0, 0.0], [0.0, 0.0, 31.902]], "elements": ["O", "O", "O", "O", "O", "O", "O", "O", "Ti", "Ti", "Ti", "Ti", "Ti", "Ti", "Ti", "Ti", "O", "O", "O", "O", "O", "O", "O", "O", "O", "O", "O", "O", "O", "O", "O", "O", "Ti", "Ti", "Ti", "Ti", "Ti", "Ti", "Ti", "Ti", "O", "O", "O", "O", "O", "O", "O", "O", "O", "O", "O", "O", "O", "O", "O", "O", "Ti", "Ti", "Ti", "Ti", "Ti", "Ti", "Ti", "Ti", "O", "O", "O", "O", "O", "O", "O", "O", "O", "O", "O", "O", "O", "O", "O", "O", "Ti", "Ti", "Ti", "Ti", "Ti", "Ti", "Ti", "Ti", "O", "O", "O", "O", "O", "O", "O", "O", "Sb", "Sb", "Sb", "Sb", "Sb", "Sb", "Sb", "Sb", "Sb", "Sb", "Sb", "Sb", "Sb", "Sb", "Sb", "Sb", "Sb", "Sb", "Sb", "Sb", "Sb", "Sb", "Sb", "Sb", "Sb", "Sb", "Sb", "Sb", "Sb", "Sb", "Sb", "Sb", "Sb", "Sb", "Sb", "Sb"], "positions_angstrom": [[-4.374, 3.26, 5.5], [-9.826, 3.26, 5.5], [-15.277, 3.26, 5.5], [-20.729, 3.26, 5.5], [-1.648, 3.615, 5.5], [-7.1, 3.615, 5.5], [-12.551, 3.615, 5.5], [-18.003, 3.615, 5.5], [-3.099, 4.341, 6.308], [-8.551, 4.341, 6.308], [-14.002, 4.341, 6.308], [-19.454, 4.341, 6.308], [-0.374, 2.534, 6.308], [-5.825, 2.534, 6.308], [-11.277, 2.534, 6.308], [-16.728, 2.534, 6.308], [-2.025, 1.386, 6.947], [-7.477, 1.386, 6.947], [-12.928, 1.386, 6.947], [-18.38, 1.386, 6.947], [-4.751, 0.906, 6.947], [-10.203, 0.906, 6.947], [-15.654, 0.906, 6.947], [-21.106, 0.906, 6.947], [-0.508, 3.21, 7.987], [-5.959, 3.21, 7.987], [-11.411, 3.21, 7.987], [-16.863, 3.21, 7.987], [-3.234, 3.666, 7.987], [-8.685, 3.666, 7.987], [-14.137, 3.666, 7.987], [-19.589, 3.666, 7.987], [-4.836, 0.157, 8.648], [-10.287, 0.157, 8.648], [-15.739, 0.157, 8.648], [-21.191, 0.157, 8.648], [-2.11, 2.135, 8.649], [-7.561, 2.135, 8.649], [-13.013, 2.135, 8.649], [-18.465, 2.135, 8.649], [-3.622, 1.395, 9.462], [-9.074, 1.395, 9.462], [-14.526, 1.395, 9.462], [-19.977, 1.395, 9.462], [-0.896, 0.897, 9.462], [-6.348, 0.897, 9.462], [-11.8, 0.897, 9.462], [-17.251, 0.897, 9.462], [-2.094, 3.188, 10.44], [-7.539, 3.184, 10.446], [-12.988, 3.18, 10.454], [-18.443, 3.191, 10.445], [-4.818, 3.689, 10.442], [-10.262, 3.694, 10.447], [-15.717, 3.689, 10.452], [-21.173, 3.684, 10.436], [-0.866, 4.42, 11.237], [-6.328, 4.419, 11.247], [-11.788, 4.421, 11.248], [-17.221, 4.422, 11.27], [-3.6, 2.456, 11.239], [-9.058, 2.458, 11.241], [-14.51, 2.454, 11.262], [-19.94, 2.457, 11.247], [-5.207, 1.365, 11.92], [-10.651, 1.376, 11.916], [-16.102, 1.366, 11.939], [-21.557, 1.363, 11.906], [-2.484, 0.925, 11.902], [-7.928, 0.923, 11.923], [-13.38, 0.916, 11.922], [-18.828, 0.93, 11.93], [-3.709, 3.202, 12.968], [-9.142, 3.19, 12.979], [-14.591, 3.187, 12.979], [-20.069, 3.214, 12.961], [-0.988, 3.667, 12.958], [-6.426, 3.677, 12.976], [-11.858, 3.698, 12.978], [-17.33, 3.669, 12.973], [-2.633, 0.236, 13.557], [-8.065, 0.241, 13.583], [-13.498, 0.244, 13.593], [-18.984, 0.245, 13.594], [-5.349, 2.048, 13.58], [-10.776, 2.056, 13.579], [-16.236, 2.037, 13.615], [-21.714, 2.057, 13.558], [-1.339, 1.29, 14.4], [-6.791, 1.322, 14.448], [-12.249, 1.386, 14.418], [-17.692, 1.308, 14.441], [-4.058, 0.988, 14.429], [-9.524, 0.939, 14.442], [-14.962, 0.93, 14.436], [-20.423, 1.009, 14.418], [-5.075, -0.005, 17.231], [-23.225, 2.33, 17.266], [-12.319, -0.042, 17.193], [-8.679, 2.312, 17.184], [-19.557, -0.011, 17.287], [-15.959, 2.332, 17.244], [-3.919, 2.291, 18.72], [-22.066, 0.037, 18.74], [-11.158, 2.26, 18.665], [-7.555, 0.018, 18.698], [-18.412, 2.289, 18.755], [-14.778, 0.027, 18.696], [-6.467, 2.305, 21.111], [-2.833, 0.013, 21.111], [-13.736, 2.305, 21.111], [-10.102, 0.013, 21.111], [-21.005, 2.305, 21.111], [-17.37, 0.013, 21.111], [-5.256, 0.013, 22.621], [-23.428, 2.305, 22.621], [-12.524, 0.013, 22.621], [-8.89, 2.305, 22.621], [-19.793, 0.013, 22.621], [-16.159, 2.305, 22.621], [-4.044, 2.305, 24.892], [-22.216, 0.013, 24.892], [-11.313, 2.305, 24.892], [-7.679, 0.013, 24.892], [-18.582, 2.305, 24.892], [-14.947, 0.013, 24.892], [-6.467, 2.305, 26.402], [-2.833, 0.013, 26.402], [-13.736, 2.305, 26.402], [-10.102, 0.013, 26.402], [-21.005, 2.305, 26.402], [-17.37, 0.013, 26.402]]}, "structure_relaxed_by_DFT": {"cell_angstrom": [[0.0, 4.583, 0.0], [-21.807, 0.0, 0.0], [0.0, 0.0, 31.902]], "elements": ["O", "O", "O", "O", "O", "O", "O", "O", "Ti", "Ti", "Ti", "Ti", "Ti", "Ti", "Ti", "Ti", "O", "O", "O", "O", "O", "O", "O", "O", "O", "O", "O", "O", "O", "O", "O", "O", "Ti", "Ti", "Ti", "Ti", "Ti", "Ti", "Ti", "Ti", "O", "O", "O", "O", "O", "O", "O", "O", "O", "O", "O", "O", "O", "O", "O", "O", "Ti", "Ti", "Ti", "Ti", "Ti", "Ti", "Ti", "Ti", "O", "O", "O", "O", "O", "O", "O", "O", "O", "O", "O", "O", "O", "O", "O", "O", "Ti", "Ti", "Ti", "Ti", "Ti", "Ti", "Ti", "Ti", "O", "O", "O", "O", "O", "O", "O", "O", "Sb", "Sb", "Sb", "Sb", "Sb", "Sb", "Sb", "Sb", "Sb", "Sb", "Sb", "Sb", "Sb", "Sb", "Sb", "Sb", "Sb", "Sb", "Sb", "Sb", "Sb", "Sb", "Sb", "Sb", "Sb", "Sb", "Sb", "Sb", "Sb", "Sb", "Sb", "Sb", "Sb", "Sb", "Sb", "Sb"], "positions_angstrom": [[-4.374, 3.26, 5.5], [-9.826, 3.26, 5.5], [-15.277, 3.26, 5.5], [-20.729, 3.26, 5.5], [-1.648, 3.615, 5.5], [-7.1, 3.615, 5.5], [-12.551, 3.615, 5.5], [-18.003, 3.615, 5.5], [-3.099, 4.341, 6.308], [-8.551, 4.341, 6.308], [-14.002, 4.341, 6.308], [-19.454, 4.341, 6.308], [-0.374, 2.534, 6.308], [-5.825, 2.534, 6.308], [-11.277, 2.534, 6.308], [-16.728, 2.534, 6.308], [-2.025, 1.386, 6.947], [-7.477, 1.386, 6.947], [-12.928, 1.386, 6.947], [-18.38, 1.386, 6.947], [-4.751, 0.906, 6.947], [-10.203, 0.906, 6.947], [-15.654, 0.906, 6.947], [-21.106, 0.906, 6.947], [-0.508, 3.21, 7.987], [-5.959, 3.21, 7.987], [-11.411, 3.21, 7.987], [-16.863, 3.21, 7.987], [-3.234, 3.666, 7.987], [-8.685, 3.666, 7.987], [-14.137, 3.666, 7.987], [-19.589, 3.666, 7.987], [-4.836, 0.157, 8.648], [-10.287, 0.157, 8.648], [-15.739, 0.157, 8.648], [-21.191, 0.157, 8.648], [-2.11, 2.135, 8.649], [-7.561, 2.135, 8.649], [-13.013, 2.135, 8.649], [-18.465, 2.135, 8.649], [-3.622, 1.395, 9.462], [-9.074, 1.395, 9.462], [-14.526, 1.395, 9.462], [-19.977, 1.395, 9.462], [-0.896, 0.897, 9.462], [-6.348, 0.897, 9.462], [-11.8, 0.897, 9.462], [-17.251, 0.897, 9.462], [-2.096, 3.183, 10.414], [-7.538, 3.178, 10.421], [-12.987, 3.171, 10.433], [-18.442, 3.185, 10.426], [-4.819, 3.694, 10.42], [-10.26, 3.703, 10.424], [-15.714, 3.697, 10.435], [-21.172, 3.689, 10.416], [-0.878, 4.426, 11.224], [-6.342, 4.428, 11.234], [-11.803, 4.43, 11.232], [-17.23, 4.432, 11.264], [-3.613, 2.448, 11.228], [-9.07, 2.449, 11.228], [-14.524, 2.442, 11.258], [-19.948, 2.447, 11.241], [-5.214, 1.371, 11.909], [-10.665, 1.392, 11.9], [-16.114, 1.38, 11.932], [-21.564, 1.366, 11.899], [-2.488, 0.923, 11.895], [-7.937, 0.913, 11.912], [-13.392, 0.9, 11.91], [-18.836, 0.922, 11.925], [-3.707, 3.21, 12.936], [-9.133, 3.187, 12.948], [-14.574, 3.18, 12.959], [-20.063, 3.22, 12.935], [-0.987, 3.655, 12.926], [-6.422, 3.673, 12.947], [-11.844, 3.707, 12.952], [-17.32, 3.668, 12.953], [-2.648, 0.223, 13.557], [-8.078, 0.226, 13.583], [-13.498, 0.231, 13.6], [-18.996, 0.232, 13.603], [-5.366, 2.063, 13.579], [-10.782, 2.073, 13.574], [-16.242, 2.05, 13.63], [-21.733, 2.068, 13.559], [-1.332, 1.256, 14.373], [-6.794, 1.309, 14.419], [-12.262, 1.407, 14.377], [-17.695, 1.309, 14.411], [-4.055, 1.014, 14.399], [-9.537, 0.933, 14.4], [-14.97, 0.913, 14.4], [-20.422, 1.026, 14.388], [-5.08, -0.042, 17.213], [-23.228, 2.376, 17.247], [-12.326, -0.062, 17.164], [-8.678, 2.35, 17.185], [-19.568, -0.042, 17.234], [-15.963, 2.369, 17.185], [-3.918, 2.275, 18.72], [-22.056, 0.061, 18.732], [-11.17, 2.252, 18.661], [-7.552, 0.036, 18.713], [-18.413, 2.272, 18.722], [-14.795, 0.051, 18.669], [-6.464, 2.304, 21.05], [-2.83, 0.012, 21.05], [-13.733, 2.304, 21.05], [-10.098, 0.012, 21.05], [-21.002, 2.304, 21.05], [-17.367, 0.012, 21.05], [-5.253, 0.012, 22.56], [-23.425, 2.304, 22.56], [-12.521, 0.012, 22.56], [-8.887, 2.304, 22.56], [-19.79, 0.012, 22.56], [-16.156, 2.304, 22.56], [-4.041, 2.304, 24.832], [-22.213, 0.012, 24.832], [-11.31, 2.304, 24.832], [-7.676, 0.012, 24.832], [-18.579, 2.304, 24.832], [-14.944, 0.012, 24.832], [-6.464, 2.304, 26.342], [-2.83, 0.012, 26.342], [-13.733, 2.304, 26.342], [-10.098, 0.012, 26.342], [-21.002, 2.304, 26.342], [-17.367, 0.012, 26.342]]}, "run_times": ["search of a film's placings with PET-MAD (132 atoms): 61 s on 16 vCPUs (AMD EPYC).", "r²SCAN+rVV10 relaxation of a slab, 5 runs (36 to 132 atoms): 32 to 193 s each on 16 vCPUs (AMD EPYC, Intel Xeon).", "r²SCAN+rVV10 levels of a slab (132 atoms): 62 s on 16 vCPUs (Intel Xeon)."]}